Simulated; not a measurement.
{"formula": "Sc2CoRu5B2", "space_group": "P4/mbm", "property": "plasma frequency and Fermi velocity", "method": {"name": "r²SCAN", "program": "The DFT code and BoltzTraP2 26.3.1", "known_error": "In our tests on 28 metals, its plasma frequencies missed the measured ones by 13% in the median and were mostly too high, most of all in the magnets Fe and FeSn, at 1.7 and 2.6 times the measured."}, "notes": ["BoltzTraP2 interpolated the bands from 791 irreducible k-points. The sums over the Fermi surface are at 300 K, without spin–orbit coupling. The plasma frequency is Drude's, unscreened. All electrons are taken to have one mean free path λ, which isn't calculated. Correlations that make electrons heavier are left out.", "These are the figures of the magnetic order that is given, and can change much with that order.", "The remaining notes are on the crystal's structure and ground state.", "r²SCAN puts the magnetic metals Cr, Fe and Co too low in energy beside many of their compounds, so one that has been made can seem unstable, most of all where that element is among its competing phases.", "r²SCAN can give a metal moments that are too large, or that the real one lacks, and can choose the wrong order."], "caution": "The crystal's structure or ground state is in some doubt; see the notes after the results.", "structure": {"cell": {"a": 9.247, "c": 3.007}, "sites": [["Sc", "4g", 0.1735, 0.6735, 0], ["Co", "2a", 0, 0, 0], ["Ru", "2c", 0, 0.5, 0.5], ["Ru", "8j", 0.0724, 0.2121, 0.5], ["B", "4g", 0.375, 0.875, 0]], "relaxed_in": "r²SCAN", "starting_structure": "a calculated one from the Alexandria database"}, "values": {"plasma_frequency_eV": 2.98, "rms_fermi_velocity_1e5_m_per_s": 2.49, "resistivity_times_mean_free_path_1e-16_ohm_m2": 15.9, "lowest_plasma_frequency_eV": 1.59, "highest_plasma_frequency_eV": 4.65, "resistivity_times_mean_free_path_along_best_axis_1e-16_ohm_m2": 7.17, "resistivity_times_mean_free_path_along_worst_axis_1e-16_ohm_m2": 40.6}, "ground_state": {"method": "r²SCAN", "program": "dft", "energy_above_hull_meV_per_atom": 17, "magnetic_order": "antiferromagnetic", "kind_of_order_is_decided_in_this_method": false}, "notes_on_the_results": {"notes": ["The plasma frequency is 1.59 eV in the ab plane and 4.65 along c, with a root mean square of 2.98. On their own k-mesh, these sums have 0.70 states per eV and atom at the Fermi level.", "The resistivity times λ is 40.6 × 10⁻¹⁶ Ω m² in the ab plane and 7.17 along c, with a harmonic mean of 15.9.", "The remaining notes are on the crystal's structure and ground state.", "The magnetic order is undecided, since the lowest states are too close to rank with confidence."]}, "run_times": {"this_property": ["r²SCAN single point with band energies, 9 runs (20 atoms, 400 k-points, spin-polarised): from 21 s (bands at 50 k-points) to 2.2 min (bands at 320 k-points) on 16 vCPUs, summing to 12 min.", "BoltzTraP2, band interpolation and Boltzmann transport, 4 runs (20 atoms, 34 bands): from 6 s (112 irreducible k-points) to 13 s (791 irreducible k-points) on 4 vCPUs (AMD EPYC), summing to 33 s.", "Together these used 3.3 vCPU-hours."]}}